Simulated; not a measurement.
{"title": "On bare amorphous HfO₂, TiCl₄ converts the oxide: one Hf atom leaves with Cl ligands, and the rest of the reagent stays", "sort": "conversion", "process": "A model of a step in thermal atomic layer etching. Materials and reagents are varied systematically, so this pair needn't be a known or workable etch.", "surface": "bare amorphous HfO₂. The reacting atom is one of the top Hf atoms, chosen for its low coordination. It starts with 5 O as neighbours.", "notation": "Each energy is that of its equation's right side less the left, so it's negative where energy is released. What isn't in square brackets is a gas.", "series": [{"series": "On oxides, TiCl₄ converts the oxide: a metal atom leaves with Cl ligands, and the rest of the reagent stays", "what_changes": "the surface", "here": "bare amorphous HfO₂"}, {"series": "On bare amorphous HfO₂, a reagent converts the oxide: one Hf atom leaves with Cl ligands, and the rest of the reagent stays", "what_changes": "the reagent", "here": "TiCl₄"}, {"series": "On bare amorphous HfO₂, MCl₄ converts the oxide: one Hf atom leaves with Cl ligands, and the rest of the reagent stays", "what_changes": "the central atom M", "here": "Ti"}], "method": {"slab": "The slab was cut from a glass that the learned potential PET-MAD-S 1.6 quenched from the melt, and that r²SCAN+rVV10 relaxed to zero stress. Its lower part is held, and carries three split water molecules. That potential placed the water, and annealed the slab, and r²SCAN+rVV10 then chose among several forms. For this record DFT relaxed all but the 49 held atoms of the slab's 93 (Hf₂₈H₆O₅₉), in a periodic cell of 11.05 by 10.82 Å at 92° (1.19 nm²) that is 30 Å high.", "dft": "Plane-wave PAW DFT in our DFT code, with a cutoff of 570 eV (around which the plane waves fade out), the Γ point alone, Gaussian smearing of 0.02 eV and a dipole correction. Each gas is one molecule in a box, at the same cutoff. Structures were converged on r²SCAN+rVV10's own forces, to 0.03 eV/Å unless a doubt says otherwise, by our optimiser, in which a learned potential only chooses the next point. Each energy is then a single point with a search for lower electronic states, magnetic ones included. The values in HSE06-D3(BJ), rev-vdW-DF2, RPBE and ωB97M-V are such single points on r²SCAN+rVV10's structures, and not those methods' own minima or saddles. RPBE has no dispersion term, so can put a state that dispersion binds, as it does a large adsorbed molecule, far too high.", "search": "Each changed surface was searched with the potential PET-MAD-S 1.6, learned from r²SCAN without spin, with D3(BJ) added, in 432 relaxations from random starts, short hot dynamics, ligands placed anew and hops of anions. Only forms in which every ligand is whole and bonded to some metal atom or the new centre, and no other metal atom has moved by over 1.6 Å, were counted. Those counts include a deeper search, from new starts and with more moves of anions, for the surface with 1 Ti in place of its Hf atom. Molecules' shapes and spins were searched with the learned potential OrbMol-v2. DFT relaxed the lowest one or few of each, and its own lowest is given. A lower form may exist."}, "known_errors": ["This sort of step hasn't been checked against measurements on surfaces.", "A search with twice the effort and another seed led DFT to a form of one of the changed surfaces over 0.1 eV lower in 11 of 46 repeated cases (by up to 1.33 eV). Those repeats were made without any deeper search. On halides, slabs with 1.5 to 2.1 times the atoms changed 12 cases' energies by 0.076 eV on average (2.1% of their mean size), and by at most 0.22. VASP, on the same structures and where it found the same total moments, changed 26 cases' energies by 0.035 eV on average (1.3% of their mean size), and by at most 0.18. A finer k-mesh changed 24 cases' energies by 0.007 eV on average (0.2% of their mean size), and by at most 0.08.", "With two or more ligands on the atom, one search alone can miss a far lower form. ", "Molecules and crystals passed our check of the changes between like cases, against measured or tabulated enthalpies, which include the vibrations that these energies lack. r²SCAN+rVV10's mean errors, with their shares of the enthalpies' mean size, were 0.17 eV (5%) for 19 sublimations of halides, 0.10 eV (9%) for 13 gaseous dimers and adducts, 0.31 eV (33%) for 9 gas reactions that each exchange two to four F for Cl (half of it from InF₃ alone) and 0.33 eV (35%) for 4 reactions that form gaseous acetylacetonates. In the first two groups its values mostly lie above the enthalpies. On r²SCAN+rVV10's structures the four shares were 4, 8, 50 and 52% in HSE06-D3(BJ); 11, 10, 39 and 46% in rev-vdW-DF2; 43, 42, 41 and 53% in RPBE; 4, 5, 35 and 24% in ωB97M-V.", "Energies are electronic ones, extrapolated to no smearing, with no zero-point, thermal or entropy terms and no spin–orbit coupling. They hold for this slab and coverage, and the slab's size wasn't varied for this case.", "These are differences between minima. No barrier was calculated, nor any decomposition of the ligands, and each gas is the one written molecule, though some would condense or form larger ones.", "A conversion counts from the free reagent and the bare surface, so it includes the binding of all that stays. The merely adsorbed reagent may lie far lower, so a negative value doesn't show that the oxide is etched."], "doubts": ["This is one patch of 1.2 nm² of one glass, whose sites differ from each other and from other patches'."], "values": [{"quantity": "energy of the conversion", "definition": "[the starting surface] + TiCl₄ → [the surface with 1 Ti in place of its Hf atom] + HfCl₄", "eV": {"r²SCAN+rVV10": 0.42, "HSE06-D3(BJ)": 0.32, "rev-vdW-DF2": 0.36, "RPBE": 0.07, "ωB97M-V": 0.41}, "agreement": "The 4 methods with dispersion agree on the sign, and span 0.10 eV, or 24% of r²SCAN+rVV10's value. RPBE, without dispersion, has the same sign as r²SCAN+rVV10."}], "states": {"about": "All of these are r²SCAN+rVV10's, unless a key names another method. An atom's number is its place in the cell, and a bonded neighbour is any atom within about 1.3 times the sum of the covalent radii. A slab's gap and edges are those of the whole thin slab at its k-points, surface states and underside included, so they aren't the material's own. Where a molecule has no bound empty level, its LUMO is a state of its box. The dipole is the whole cell's, and is positive where its positive end is on top. Numbers differ from state to state. Positions are those of the reacting atom, its ligands and their bonded neighbours, or of the atoms around a vacancy, with the vacuum along +z.", "each": [{"state": "the starting surface", "formula": "Hf₂₈H₆O₅₉", "bonded_neighbours_Å": {"Hf84": "O68 2.01, O83 2.01, O54 2.02, O81 2.06, O78 2.22"}, "bonds_that_tie_it_to_the_surface_Å": {"Hf84": [2.01, 2.01, 2.02, 2.06, 2.22]}, "bader_charges_e": {"Hf84": 2.67}, "gap_eV": {"r²SCAN+rVV10": 4.29, "HSE06-D3(BJ)": 5.35}, "band_edges_from_the_vacuum_eV": {"r²SCAN+rVV10": {"highest_filled": -7.09, "lowest_empty": -2.8}, "HSE06-D3(BJ)": {"highest_filled": -7.79, "lowest_empty": -2.43}}, "dipole_e_Å": -0.37, "positions_Å": "O54 0.50 6.81 13.90; O68 3.05 8.14 14.26; O78 0.85 4.96 15.83; O81 3.36 5.31 15.56; O83 0.99 8.44 15.93; Hf84 1.97 6.80 15.29"}, {"state": "TiCl₄", "formula": "TiCl₄", "bonded_neighbours_Å": {"Ti1": "Cl3 2.17, Cl4 2.17, Cl5 2.17, Cl2 2.17"}, "bader_charges_e": {"Ti1": 2.03, "Cl5": -0.51}}, {"state": "the surface with 1 Ti in place of its Hf atom", "formula": "Hf₂₇TiH₆O₅₉", "other_starts_relaxed_by_dft_lie_higher_by_eV": [0.0], "bonded_neighbours_Å": {"Ti93": "O68 1.84, O81 1.87, O83 1.88, O54 1.93, O78 2.52"}, "bonds_that_tie_it_to_the_surface_Å": {"Ti93": [1.84, 1.87, 1.88, 1.93, 2.52]}, "bader_charges_e": {"Ti93": 2.29}, "gap_eV": {"r²SCAN+rVV10": 3.19, "HSE06-D3(BJ)": 4.46}, "band_edges_from_the_vacuum_eV": {"r²SCAN+rVV10": {"highest_filled": -7.3, "lowest_empty": -4.11}, "HSE06-D3(BJ)": {"highest_filled": -8.01, "lowest_empty": -3.55}}, "dipole_e_Å": -0.49, "positions_Å": "O54 0.59 6.79 13.92; O68 3.05 8.17 14.27; O78 0.87 4.81 15.85; O81 3.36 5.64 15.53; O83 1.09 8.37 15.91; Ti93 2.05 6.93 15.18"}, {"state": "HfCl₄", "formula": "HfCl₄", "bonded_neighbours_Å": {"Hf1": "Cl5 2.30, Cl4 2.30, Cl2 2.30, Cl3 2.30"}, "bader_charges_e": {"Hf1": 2.39, "Cl2": -0.6, "Cl3": -0.6, "Cl4": -0.6, "Cl5": -0.6}, "homo_lumo_gap_eV": {"r²SCAN+rVV10": 5.88, "HSE06-D3(BJ)": 6.82}, "positions_Å": "Hf1 7.74 7.34 7.63; Cl2 6.15 6.39 6.27; Cl3 7.35 9.60 7.80; Cl4 7.63 6.39 9.72; Cl5 9.83 6.98 6.74"}]}, "run_times": ["r²SCAN+rVV10 relaxation in our DFT code, with the learned potential PET-MAD choosing the steps, 3 runs (93 atoms): 36 to 46 s each on 16 vCPUs (AMD EPYC).", "r²SCAN+rVV10 single point in our DFT code, with a search for lower electronic states, 3 runs (93 atoms): 100 to 109 s each on 16 vCPUs (AMD EPYC).", "search for low forms with the learned potential PET-MAD and D3(BJ), 4 runs (93 to 96 atoms): 1,976 to 3,287 s each on 16 vCPUs (AMD EPYC, Intel Xeon).", "search for low forms with the learned potential PET-MAD and D3(BJ) (93 atoms): 1,671 s on 32 vCPUs (AMD EPYC).", "rev-vdW-DF2 single point in our DFT code, with a search for lower electronic states, 2 runs (93 atoms): 45 to 79 s each on 16 vCPUs (AMD EPYC).", "RPBE single point in our DFT code, with a search for lower electronic states, 2 runs (93 atoms): 38 to 53 s each on 16 vCPUs (AMD EPYC).", "HSE06-D3(BJ) single point in our DFT code, with a search for lower electronic states, 2 runs (93 atoms): 17 to 23 s each on one H200.", "ωB97M-V single point in our DFT code, with a search for lower electronic states, 2 runs (93 atoms): 40 to 49 s each on one H200.", "search for a molecule's low forms with the learned potential OrbMol-v2, 2 runs (5 atoms): 9 to 16 s each on 8 vCPUs (AMD EPYC, Intel Xeon).", "r²SCAN+rVV10 relaxation of a molecule in our DFT code, with the learned potential OrbMol-v2 choosing the steps, 2 runs (5 atoms): 15 to 17 s each on 16 vCPUs (AMD EPYC).", "r²SCAN+rVV10 single point of a molecule in our DFT code, with a search for lower electronic states, 2 runs (5 atoms): 41 to 44 s each on 8 vCPUs (AMD EPYC).", "rev-vdW-DF2 single point of a molecule in our DFT code, with a search for lower electronic states, 2 runs (5 atoms): 23 to 27 s each on 8 vCPUs (AMD EPYC).", "RPBE single point of a molecule in our DFT code, with a search for lower electronic states, 2 runs (5 atoms): 11 to 12 s each on 8 vCPUs (AMD EPYC).", "HSE06-D3(BJ) single point of a molecule in our DFT code, with a search for lower electronic states, 2 runs (5 atoms): 10 to 12 s each on one H100.", "ωB97M-V single point of a molecule in our DFT code, with a search for lower electronic states, 2 runs (5 atoms): 16 s each on one H200."]}